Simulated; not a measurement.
{"formula": "ScMg2Co9", "space_group": "R-3m", "property": "relaxed structure and formation energy", "method": {"name": "r²SCAN", "program": "dft", "known_error": "On magnetic metals in our tests, it missed measured formation enthalpies by 0.08 eV per atom and volumes by 2% on average. Its competing phases and elements may have used any of our builds. Put on one zero, their energies agreed within 0.13 meV per atom in nine of ten, but about one magnetic run in fifty ended in another state."}, "notes": ["A learned potential took the relaxation's first steps, and DFT finished it. No distortion of lower symmetry was looked for, except any that an order of spins or orbitals brings, so the crystal may be unstable against one.", "The hull is built from a list of measured and predicted phases of these elements, in the same method. Most of those were relaxed by a learned potential and then loosely by DFT, which in a few left the potential's cell as it was.", "In our tests the cohesive energies of 22 transition metals missed by 0.4 eV per atom on average, and a compound carries its elements' errors in proportion.", "The states at the Fermi level are averaged over about 0.1 eV.", "A label such as Co1 counts that element's sites, in the structure's order.", "The formation energy is relative to hcp Sc (ferromagnetic in r²SCAN, unlike the real metal; the moments lower that metal by about 40 meV per Sc atom), hcp Mg and ferromagnetic fcc Co (lower in r²SCAN than its usual form).", "Our list of phases has no other structure of this formula, so none was compared.", "r²SCAN puts the magnetic metals Cr, Fe and Co too low in energy beside many of their compounds, so one that has been made can seem unstable, most of all where that element is among its competing phases. In our tests, the formation energies of CoSb, Co₂P, Zr₂Co, HfCo₂, FeGe, FeSi and Cr₃Si lay about 0.1 to 0.2 eV per atom above measured ones, but those of Pt's alloys with Cr or Fe (CrPt₃, FePt, FePt₃ and Fe₃Pt) lay about as far below.", "r²SCAN can give a metal moments that are too large, or that the real one lacks, and can choose the wrong order."], "structure": {"cell": {"a": 4.82, "c": 23.376}, "sites": [["Sc", "3a", 0, 0, 0], ["Mg", "6c", 0, 0, 0.1442], ["Co", "3b", 0, 0, 0.5], ["Co", "6c", 0, 0, 0.3341], ["Co", "18h", 0.1652, 0.8348, 0.2498]], "relaxed_in": "r²SCAN", "before_relaxation": {"source": "a calculated one from the Alexandria database", "space_group": "R-3m", "cell": {"a": 4.813, "c": 23.6}, "sites": [["Sc", "3a", 0, 0, 0], ["Mg", "6c", 0, 0, 0.1428], ["Co", "3b", 0, 0, 0.5], ["Co", "6c", 0, 0, 0.3358], ["Co", "18h", 0.1634, 0.8366, 0.2495]]}}, "values": {"formation_energy_eV_per_atom": -0.042, "energy_above_hull_meV_per_atom": 37, "cohesive_energy_eV_per_atom": 4.21, "band_gap_eV": 0.0, "states_at_fermi_level_per_eV_per_atom": 0.72, "unenhanced_sommerfeld_coefficient_mJ_per_K2_per_mol_of_atoms": 1.69, "density_g_per_cm3": 6.61, "volume_Å3_per_atom": 13.06, "magnetic_order": "ferromagnetic", "kind_of_order_is_decided_in_this_method": true, "net_moment_μB_per_formula_unit": 14.21, "dimensions_of_bonding": 3, "is_polar": false, "nearest_neighbours_Å": {"Co–Co": 2.39, "Sc–Co": 2.78, "Mg–Co": 2.8}, "neighbours": {"Sc": "18 Co (6 at 2.78 and 12 at 3.10 Å) and 2 Mg at 3.37 Å", "Mg": "12 Co (6 at 2.80 and 6 at 2.83 Å), 3 Mg at 2.97 Å and 1 Sc at 3.37 Å", "Co1": "6 Co at 2.40 Å and 6 Mg at 2.83 Å [icosahedron]", "Co2": "9 Co (3 at 2.39, 3 at 2.41 and 3 at 2.78 Å) and 3 Sc at 2.78 Å", "Co3": "7 Co at 2.39 to 2.43 Å, 3 Mg (2 at 2.80 and 1 at 2.83 Å) and 2 Sc at 3.10 Å [icosahedron]"}, "lowest_mixture_of_other_formulas": [{"formula": "ScMgCo4", "space_group": "F-43m", "share_of_atoms": 0.5, "formation_energy_eV_per_atom": -0.159, "structure_is_from": "OQMD"}, {"formula": "Co", "share_of_atoms": 0.417}, {"formula": "Mg", "share_of_atoms": 0.083}], "energy_above_that_mixture_meV_per_atom": 37}, "run_times": {"relaxation_and_ground_state": ["The learned potential PET-OMat, first guess at the structure, which DFT may not use (12 atoms): 9 s on 4 vCPUs (Intel Xeon).", "r²SCAN single point, 2 runs (12 atoms, spin-polarised): 40 s (64 k-points) and 79 s (256 k-points, light settings) on 4 vCPUs (Intel Xeon).", "r²SCAN relaxation, 6 runs (spin-polarised): from 9 s (12 atoms, 256 k-points, 2 steps) to 63 s (24 atoms, 128 k-points, 7 steps) on 16 vCPUs, summing to 2.9 min.", "r²SCAN single point, 7 runs (12 atoms, 256 k-points, light settings): from 13 s to 63 s (spin-polarised) on 4 vCPUs (Intel Xeon), summing to 4.7 min.", "r²SCAN single point, 10 runs (spin-polarised): from 12 s (12 atoms, 700 k-points) to 80 s (24 atoms, 128 k-points, light settings) on 16 vCPUs, summing to 4.8 min.", "r²SCAN single point with band energies (12 atoms, 700 k-points, bands at 154 k-points, spin-polarised): 37 s on 16 vCPUs (Intel Xeon).", "Together these used 2.6 vCPU-hours."]}}